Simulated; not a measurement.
{"formula": "C11H16O2", "space_group": "P2_1", "property": "refractive index and optical absorption", "method": {"name": "r²SCAN+rVV10 by independent particles, moved to HSE06's gap, without excitons, local fields, phonons or spin–orbit coupling", "program": "dft", "known_error": "In our tests on three crystals of molecules or rare-gas atoms the refractive index was 6 to 9% too high, partly because their relaxed cells are denser than the measured ones."}, "notes": ["Local fields, which are strong in a molecule or a molecular ion, would lower the index most along its bonds, and can halve the birefringence, though they hardly changed a carbonate's.", "The onsets rest on HSE06's gap, which is too narrow in such crystals, and leave out excitons, which lower a real edge and so take back much of that error, or reverse it. In our two tests, that gap lay 0.3 and 0.4 eV above the measured edge of absorption.", "Coordinates of k are in the reciprocal axes of the conventional cell.", "The remaining notes are on the crystal's structure and ground state.", "In a crystal of molecules, the gap in r²SCAN+rVV10 was typically 35 to 45% narrower than by G₀W₀ in our tests."], "structure": {"cell": {"a": 6.082, "b": 6.874, "c": 11.424, "beta": 101.07}, "sites": [["C", "2a", 0.0001, 0, 0.3219], ["C", "2a", 0.0627, 0.7921, 0.293], ["C", "2a", 0.0909, 0.6154, 0.7907], ["C", "2a", 0.1144, 0.122, 0.8976], ["C", "2a", 0.1284, 0.1835, 0.7829], ["C", "2a", 0.1983, 0.1033, 0.4022], ["C", "2a", 0.2918, 0.0227, 0.9677], ["C", "2a", 0.3227, 0.1432, 0.7391], ["C", "2a", 0.404, 0.1257, 0.3473], ["C", "2a", 0.4849, 0.9842, 0.9238], ["C", "2a", 0.4993, 0.0445, 0.8092], ["H", "2a", 0.0365, 0.6523, 0.0678], ["H", "2a", 0.0227, 0.1118, 0.1459], ["H", "2a", 0.0191, 0.2709, 0.4846], ["H", "2a", 0.1331, 0.4894, 0.6259], ["H", "2a", 0.1405, 0.5533, 0.3945], ["H", "2a", 0.1152, 0.7669, 0.7683], ["H", "2a", 0.2522, 0.5582, 0.8359], ["H", "2a", 0.2004, 0.7999, 0.2435], ["H", "2a", 0.2447, 0.0184, 0.4846], ["H", "2a", 0.28, -0.0252, 0.0568], ["H", "2a", 0.335, 0.1893, 0.6497], ["H", "2a", 0.365, 0.1939, 0.2595], ["H", "2a", 0.3517, 0.5122, 0.2261], ["H", "2a", 0.3777, 0.4055, 0.0223], ["H", "2a", 0.4788, -0.0162, 0.3377], ["H", "2a", 0.5288, 0.2143, 0.4051], ["O", "2a", 0.1405, 0.6948, 0.4047], ["O", "2a", 0.1292, 0.293, 0.4336]], "relaxed_in": "r²SCAN+rVV10", "starting_structure": "a measured one from the Crystallography Open Database"}, "values": {"refractive_index_at_long_wavelengths": 1.68, "electronic_permittivity": 2.83, "refractive_index_at_589_nm": 1.71, "refractive_index_at_589_nm_by_polarisation": {"along b": 1.63, "at 39° from a": 1.73, "at 28° from c": 1.77}, "birefringence_at_long_wavelengths": 0.124, "birefringence_at_589_nm": 0.139, "abbe_number": 33, "onset_of_direct_absorption_at_1_per_μm_eV": 5.37, "onset_above_band_gap_eV": 0.01, "onset_of_direct_absorption_at_10_per_μm_eV": 5.57, "direct_absorption_at_589_nm_per_μm": 0, "efficiency_of_an_ideal_solar_cell_0.5_μm_thick_by_direct_absorption_percent": 0.0}, "ground_state": {"method": "r²SCAN+rVV10", "program": "dft", "energy_above_hull_meV_per_atom": 122, "magnetic_order": "none"}, "notes_on_the_results": {"notes": ["Every transition is moved up by 0.83 eV, which makes the least direct gap 5.37 eV, as in HSE06. That is also its band gap, to within 0.02 eV.", "The transition across r²SCAN+rVV10's least direct gap, at a point near k = (0.28, 0, 0.22), is weak: its Kane energy 2|p|²/m is 0.13 eV, as a mean over polarisations. The first transition at that point whose mean Kane energy is 1 eV or more lies 0.26 eV higher.", "Some polarisation reaches 1 per μm at 5.37 eV, and at 5.54 eV all of them do, a spread of 0.17 eV. The first polarisation lies along b and the last at 27° from c, 90° apart.", "Up to 12 eV, the mean ε₂, smoothed by 0.1 eV, has a peak of 5.1 at 6.1 eV.", "The remaining notes are on the crystal's structure and ground state.", "Its volume ends 10% smaller than in the measured structure from which it began. The calculation leaves out thermal and zero-point expansion."]}, "run_times": {"this_property": ["HSE06 single point with band energies (58 atoms, 12 k-points, bands at 9 k-points): 36 s on 16 vCPUs (AMD EPYC).", "r²SCAN+rVV10 single point with independent-particle optics (58 atoms, 36 k-points, 197 bands, k·p interpolation between the k-points): 40 s on 16 vCPUs (AMD EPYC).", "r²SCAN+rVV10 single point with independent-particle optics (58 atoms, 36 k-points, 1 k-point for the optics, 88 empty bands): 28 s on 16 vCPUs (AMD EPYC).", "Together these used 28 vCPU-minutes."]}}